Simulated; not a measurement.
{"formula": "ErFeO3", "space_group": "Pnma", "property": "relaxed structure and ground state", "method": {"name": "B3LYP", "program": "our DFT code", "in_general": "The crystal is relaxed with density functional theory in our DFT code, a plane-wave PAW code, using B3LYP, a hybrid functional that was fitted to molecules, with a fifth of exact exchange, with spin. DFT starts from a learned potential's guess (PET-MAD or PET-OMat) where that lies near the starting structure, and from the starting structure too where the guess goes far. A few collinear magnetic orders are tried wherever a moment survives, and the relaxation keeps the starting symmetry unless such an order lowers it. All this is at 0 K, for perfectly ordered crystals, without zero-point energy, spin–orbit coupling, a Hubbard U or long-range dispersion forces. Here r²SCAN relaxes each crystal first and searches its magnetic orders. B3LYP then relaxes it again on a coarser k-mesh, and its energy is corrected to the usual mesh by the change that r²SCAN shows between the two. In HSE06, where we tested it, that leaves an error of about 2 meV per atom in an insulator, and up to 20 in a metal. Where both functionals give a crystal no moments and a gap of over 0.15 eV, and r²SCAN shows that the coarser mesh displaces its structure, that is corrected in the same way.", "caveats": ["Holding 4f in the core can leave false steps in formation energy against La and Lu, which keep it in the valence. We haven't measured them in B3LYP. A frozen 4f shell overstates the lanthanides' contraction. In our r²SCAN tests against measured cells, insulators' volumes were typically 2% too large with Pr or Nd and 1 to 2% too small with Dy to Tm, against 0.5% too large with Y, La or Lu.", "Our PAW files hold the 4f electrons of Er in the core, as those of a trivalent ion, so its 4f moments and levels are left out unless a method treats that shell by name."]}, "notes": ["Er is calculated as trivalent, with its 4f electrons held in the core, so their moment and levels are left out. Its PAW file is pslibrary's, regenerated by Quantum ESPRESSO 7.5's atomic code with an added f projector that was set by agreement with VASP.", "Holding 4f in the core can leave false steps in formation energy against La and Lu, which keep it in the valence. We haven't measured them in B3LYP. A frozen 4f shell overstates the lanthanides' contraction. In our r²SCAN tests against measured cells, insulators' volumes were typically 2% too large with Pr or Nd and 1 to 2% too small with Dy to Tm, against 0.5% too large with Y, La or Lu."], "values": {"volume_Å3_per_atom": 11.33, "density_g_per_cm3": 7.95, "band_gap_eV": 3.55, "least_direct_gap_eV": 3.55, "magnetic_order_without_4f_moments": "antiferromagnetic", "net_spin_moment_without_4f_moments_μB_per_formula_unit": 0.0, "largest_atomic_spin_moment_without_4f_moments_μB": 3.92}, "structure": {"cell": {"a": 5.604, "b": 7.662, "c": 5.276}, "sites": [["Er", "4c", 0.0702, 0.25, 0.4794], ["Fe", "4a", 0, 0, 0], ["O", "4c", 0.4546, 0.25, 0.6197], ["O", "8d", 0.1946, 0.5615, 0.6929]], "relaxed_in": "B3LYP", "starting_structure": "a measured one from the Crystallography Open Database", "before_relaxation": {"space_group": "Pnma", "cell": {"a": 5.582, "b": 7.591, "c": 5.263}, "sites": [["Er", "4c", 0.0691, 0.25, 0.4815], ["Fe", "4a", 0, 0, 0], ["O", "4c", 0.4594, 0.25, 0.6137], ["O", "8d", 0.1941, 0.5573, 0.691]]}}, "measured": ["Measured at an unlisted temperature: a = 5.582 Å, b = 7.591 Å and c = 5.263 Å (Marezio et al., Acta Crystallographica B 26, 2008, 1970; COD 2107087). The relaxed volume is 1.6% larger. In the measured cell, the relaxed fractional coordinates put every atom within 0.05 Å of its measured place."], "notes_on_the_results": {"notes": ["Relaxed ErFeO₃: space group Pnma, 20 atoms in the primitive cell, 11.33 Å³ per atom, 7.95 g/cm³", "Neighbours: Er has 8 O at 2.21 to 2.73 Å [1 more O at 3.23 Å]. Fe has 6 O (2 at 2.01, 2 at 2.03 and 2 at 2.05 Å) [FeO₆ octahedron]. O1 has 2 Fe at 2.03 Å and 2 Er at 2.21 and 2.28 Å. O2 has 2 Fe at 2.01 and 2.05 Å (143° apart) and 3 Er (1 at 2.26, 1 at 2.47 and 1 at 2.73 Å). The shortest Er–Fe distance is 3.08 Å, Er–Er 3.70 Å and Fe–Fe 3.83 Å.", "Formation energy: −2.870 eV per atom, from hcp Er (space group P6_3/mmc), ferromagnetic bcc Fe (space group Im-3m) and O₂ molecules.", "Magnetism: antiferromagnetic, with no net moment. Spins are opposed in all of the Fe–Fe pairs at 3.83 Å and in all at 3.85 Å. The spins form alternating (110) layers, 2.3 Å apart. The pairs that O bridges at over 140° are Fe–O–Fe at 3.83 Å (141°) and 3.85 Å (143°), all opposed. The moments within atomic spheres, whose radii are about 0.4 of each atom's shortest bond and so grow with it, are Fe ±3.92 μB. Er's 4f moment is left out, since its 4f electrons are held in the core. r²SCAN searched the magnetic orders from 18 collinear starts, and its best with opposed spins was then relaxed in B3LYP, as were parallel spins. In B3LYP it lies 205 meV per Fe below them. In r²SCAN itself, the best order with opposed spins lies 279 meV per Fe below parallel spins.", "r²SCAN had relaxed the crystal to 10.98 Å³ per atom.", "Band gap (B3LYP): 3.55 eV, direct, at the zone-boundary point k = (0, 0.5, 0.5). On this structure r²SCAN's gap is 1.71 eV, and direct. Here k is in the reciprocal axes of the conventional cell."]}, "run_times": {"this_calculation": ["The learned potential PET-OMat, first guess at the structure, which DFT may not use (20 atoms): 5 s on 4 vCPUs (AMD EPYC).", "Our DFT code, r²SCAN single point, 7 runs (20 atoms): from 14 s (72 k-points, light settings) to 44 s (64 k-points, spin-polarised, light settings) on 4 vCPUs, summing to 3.7 min.", "Our DFT code, r²SCAN single point, 21 runs (spin-polarised): from 6 s (20 atoms, 72 k-points, light settings) to 52 s (40 atoms, 36 k-points, light settings) on 16 vCPUs, summing to 7.4 min.", "Our DFT code, r²SCAN relaxation, 2 runs (20 atoms, spin-polarised): 36 s (54 k-points, 8 steps) and 43 s (90 k-points, 7 steps) on 16 vCPUs (AMD EPYC).", "Our DFT code, B3LYP single point, 3 runs (20 atoms, 24 k-points, spin-polarised): 84 to 92 s each on 16 vCPUs (AMD EPYC), summing to 4.4 min.", "Our DFT code, PBEsol+U single point, 2 runs (20 atoms, 18 k-points, spin-polarised): 13 to 15 s each on 4 vCPUs (Intel Xeon).", "Our DFT code, B3LYP single point, with its SCF unconverged, 2 runs (20 atoms, 24 k-points, spin-polarised): 69 to 84 s each on 16 vCPUs.", "Our DFT code, B3LYP relaxation, 2 runs (20 atoms, 24 k-points, spin-polarised, 7 steps): 8.0 to 11 min each on 16 vCPUs (AMD EPYC).", "Our DFT code, r²SCAN single point with band energies, 2 runs (20 atoms, 180 k-points, spin-polarised): 19 s (bands at 5 k-points) and 68 s (bands at 101 k-points) on 16 vCPUs.", "Our DFT code, B3LYP single point with band energies (20 atoms, 32 k-points, bands at 1 k-point, spin-polarised): 3.3 min on 16 vCPUs (Intel Xeon).", "Together these used 11 vCPU-hours."]}}